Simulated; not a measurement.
{"formula": "Ag2InBS4", "space_group": "I-4", "property": "point defect", "of": {"defect": "N on S's site"}, "method": {"name": "r²SCAN supercell at one k-point, searched from several starting structures in PBEsol, corrected for its size, and set against HSE06's band edges", "program": "VASP 6.6.1, with our DFT code for the band edges and the permittivity, and pydefect 0.10.1 for the correction", "known_error": "Twenty-four acceptors' levels were 0.26 eV from measured ones on average, and mostly too deep; formation energies were 0.5 eV off for Schottky and Frenkel pairs, nearly all in halides, and a like calculation of neutral oxygen vacancies was 0.8 eV off."}, "notes": ["Charges from +3 to −1 were calculated, in a supercell of 48 atoms whose images lie 10.3 Å apart. There, at one mean-value k-point, away from Γ, VASP relaxed 15 defect structures with PBEsol, and then, with r²SCAN, the best at each charge that the defect held. A relaxation stops, often at its first step in the second functional, once it is predicted to gain under 4 meV more in the first or 8 meV in the second, and that gain is counted. One that runs out of steps may have up to 50 meV left. The size correction (after Kumagai and Oba) uses a static permittivity of 9.6 to 10.1 by axis.", "Only the nearest neighbours are listed, so longer bonds may be left out.", "The remaining notes are on the crystal's structure and ground state.", "r²SCAN puts Cu's and Ag's filled d levels too high, so such a compound's gap is typically 0.6 to 1.1 eV too narrow, and can close."], "caution": "Some of these results are doubtful; see the notes after them.", "structure": {"cell": {"a": 5.657, "c": 10.108}, "sites": [["Ag", "2a", 0, 0, 0], ["Ag", "2c", 0, 0.5, 0.25], ["In", "2b", 0, 0, 0.5], ["B", "2d", 0, 0.5, 0.75], ["S", "8g", 0.1993, 0.2954, 0.6437]], "relaxed_in": "r²SCAN", "starting_structure": "a calculated one, made by putting other elements into a structure from the Materials Project or the Crystallography Open Database and relaxing it with the learned potential PET-OMat"}, "values": {"stable_charges": null, "transition_levels": null, "formation_energy_with_fermi_level_at_valence_band_top_eV": null, "formation_energy_with_fermi_level_in_mid_gap_eV": null}, "ground_state": {"method": "r²SCAN", "program": "our DFT code", "energy_above_hull_meV_per_atom": 23, "magnetic_order": "none"}, "notes_on_the_results": {"notes": ["The band edges are HSE06's, by our DFT code, 2.1 eV apart. Aligned by the mean electrostatic potential, HSE06's valence-band top lies 0.50 eV below r²SCAN's, and its conduction-band bottom 0.19 eV above r²SCAN's, whose gap is 1.46 eV with the supercell's settings. Unless it is said below, a deep level stays put while those edges move, so its depth changes by that edge's shift.", "The defect's levels aren't settled, since at a charge of 0 the whole cell rearranged. Started from the same rearrangement, the perfect supercell gains nothing that matters in PBEsol, so the rearrangement is the defect's own, and reaches too far for this cell.", "The study goes on without counting those runs of the defect, so none of the numbers below is settled. That leaves no calculated state at a charge of 0, though one there may be stable. It may lie far lower, so any formation energy below may be far too high, and any charge beyond those that were calculated is a guess. As the Fermi level rises through the gap, the defect's charge goes from +2 to −1. (+2/−1) isn't settled: at a charge of 0, a state that holds its hole may be missing. Whatever that state's energy, the charges +1 and −1 cross 0.10 eV above the valence-band top and 2.04 eV below the conduction-band bottom, so the acceptor level is at least that deep. The charge of +2 may not be stable at all, since the state at a charge of 0 may lie lower.", "At a charge of −1, it has 1 B at 1.43 Å, 1 In at 2.10 Å and 2 Ag at 2.24 to 2.28 Å, where S had 1 B at 1.94 Å, 1 In at 2.48 Å and 2 Ag at 2.52 to 2.62 Å, and lies 0.3 Å off the site. At a charge of +2, with one unpaired electron and 54% of the atoms' spin on one N and one S, it has 1 B at 1.48 Å, 1 S at 1.69 Å and 1 In at 2.23 Å, where S had 1 B at 1.94 Å, 1 In at 2.48 Å and 2 Ag at 2.52 to 2.62 Å (of which 2 Ag are now 3.49 to 3.90 Å away), and lies 1.0 Å off the site, and one In atom has moved 0.8 Å away from the defect's site.", "Formation energy, not settled: 3.30 eV with the Fermi level in mid-gap (3.91 eV at the valence-band top and 2.22 eV at the conduction-band bottom), under the conditions of growth that favour the defect most, with chemical potentials, counted from the elements at 0 K, of −1.75 eV for N and −0.18 eV for S, in equilibrium with solid AgBS₂ (structure by analogy), solid BN from the Materials Project, solid BS₂ and solid Ag₃BS₃ (structure by analogy). These energies put the crystal 23 meV per atom above its competing phases of other formulas, which is within the functional's error, so it is taken as level with them, which narrows the chemical potentials' range or fixes them.", "At a charge of 0 at least one starting structure didn't settle, or rearranged the whole cell, and is left out.", "These further numbers aren't settled. A state at a charge of 0 isn't counted, since the whole cell rearranged. If it is counted, then by r²SCAN's own states, at +3, +2, +1, 0 and −1, (0/−1) lies 1.55 eV inside the valence band, (+2/−1) lies 0.15 eV above the valence-band top and the uncounted state at a charge of 0 misses being stable by 1.70 eV."]}, "run_times": {"this_property": ["Our DFT code, r²SCAN single point (8 atoms, 4×4×4 k-mesh): 4 s on 4 vCPUs (AMD EPYC 9R45).", "Our DFT code, HSE06 single point with band energies (8 atoms, 5×5×5 k-mesh, bands at 2 k-points): 61 s on 16 vCPUs (AMD EPYC).", "Our DFT code, r²SCAN single point with band energies (8 atoms, 5×5×5 k-mesh, bands at 4 k-points): 8 s on 4 vCPUs (AMD EPYC).", "Our DFT code, r²SCAN DFPT Γ-point phonons, permittivity and Born charges with their ground state (8 atoms, 5×5×5 k-mesh, further k-points of its own for the field's response): 37 s on 16 vCPUs (AMD EPYC).", "pydefect, finite-size charge corrections, 16 runs: 2 to 3 s each on 4 vCPUs, summing to 33 s.", "Its runs, timed or not, include those on the perfect crystal, and any on an element, but not those behind its hull of competing phases."]}}